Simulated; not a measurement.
{"formula": "Ca3ZnON2", "space_group": "P4/mmm", "property": "lattice thermal conductivity", "of": {"temperature_K": 600}, "method": {"name": "the phonons' Boltzmann equation with three-phonon, four-phonon and isotope scattering, and wave-like tunnelling between branches, on forces from r²SCAN", "program": "The DFT code, phono3py 4.13 and FourPhonon 1.3, with our own scripts for the force constants", "known_error": "In our test of r²SCAN near 300 K on 7 crystals with such strongly damped phonons, it was typically a factor of 1.4 from the measured value, and mostly too low."}, "notes": ["The crystal is taken as perfectly ordered, and any mixing of its elements on one kind of site, as in a solid solution, would usually lower the conductivity, and greatly if their masses differ widely.", "The conductivity is a mean over directions, for the perfect lattice as it is at 0 K, whether or not that survives to this temperature.", "The force constants were fitted to the forces in 98 randomly displaced supercells, with Born charges found by perturbation theory with r²SCAN.", "The strongest bonds set the cubic forces' share, which says little of a loosely held atom.", "The carriers' medians are weighted by the heat that each mode carries, and that of the free path needn't be the product of the other two. These medians follow whichever modes still carry the heat, so more scattering can raise them.", "Branches are counted from the lowest at each wavevector.", "The phonons' mesh has 1,575 wavevectors, and a listed mode's share of the heat is that of all its equivalent wavevectors together. The modes nearest Γ also stand for the longer waves that the mesh misses, so their shares, and those of the lowest frequencies, depend on the mesh.", "Tunnelling between branches is in the conductivity, and is left out of the shares of the heat and of the medians.", "An element's sites are numbered in the order in which the structure lists them.", "Wavevectors q are in the reciprocal axes of the conventional cell."], "caution": "Some of these results are doubtful; see the notes after them.", "values": {"conductivity_W_per_m_K": 4.5, "conductivity_by_axis_W_per_m_K": {"a": 4.4, "b": 4.4, "c": 4.8}, "isotopically_pure_conductivity_W_per_m_K": 4.6, "conductivity_in_100_nm_grains_W_per_m_K": 3.5, "conductivity_by_axis_within_one_100_nm_grain_W_per_m_K": {"a": 3.3, "b": 3.3, "c": 3.8}, "frequency_below_which_heat_is_carried_in_100_nm_grains_cm-1": {"50%": 111, "90%": 336}, "percent_of_heat_by_the_lowest_three_branches_in_100_nm_grains": 55, "lattice_thermal_diffusivity_mm2_per_s": 1.7, "isochoric_heat_capacity_MJ_per_m3_K": 2.58, "heat_carriers": {"median_free_path_nm": 14, "median_speed_km_per_s": 3.5, "median_lifetime_ps": 3.7, "percent_of_heat_capacity_that_carries_half_the_heat": 1.3}, "frequency_below_which_heat_is_carried_cm-1": {"50%": 93, "90%": 297}, "percent_of_heat_by_frequency_cm-1": {"0 to 50": 27, "50 to 100": 30, "100 to 150": 18, "150 to 200": 6, "200 to 250": 6, "250 to 300": 4, "300 to 350": 3, "350 to 400": 2, "over 400": 5}, "percent_of_heat_by_branch": {"1": 30, "2": 19, "3": 16, "4": 6, "5": 5, "6": 2, "7 to 21": 22}, "modes_that_carry_the_most_heat": [{"branch": 1, "at": "q = (1/15, 0, 0)", "equivalent_wavevectors": 4, "frequency_cm-1": 21, "speed_km_per_s": 3.5, "lifetime_ps": 75, "percent_of_heat": 4.3}, {"branch": 1, "at": "q = (1/15, 1/15, 1/7)", "equivalent_wavevectors": 8, "frequency_cm-1": 43, "speed_km_per_s": 4.0, "lifetime_ps": 39, "percent_of_heat": 4.3}, {"branch": 2, "at": "q = (1/15, 1/15, 0)", "equivalent_wavevectors": 4, "frequency_cm-1": 38, "speed_km_per_s": 4.1, "lifetime_ps": 59, "percent_of_heat": 3.8}, {"branch": 3, "at": "q = (1/15, 0, 1/7)", "equivalent_wavevectors": 8, "frequency_cm-1": 57, "speed_km_per_s": 6.9, "lifetime_ps": 8.4, "percent_of_heat": 3.0}, {"branch": 1, "at": "q = (0, 0, 1/7)", "equivalent_wavevectors": 2, "frequency_cm-1": 19, "speed_km_per_s": 3.4, "lifetime_ps": 98, "percent_of_heat": 2.1}, {"branch": 2, "at": "q = (0, 0, 1/7)", "equivalent_wavevectors": 2, "frequency_cm-1": 19, "speed_km_per_s": 3.4, "lifetime_ps": 98, "percent_of_heat": 2.1}, {"branch": 3, "at": "q = (1/15, 0, 0)", "equivalent_wavevectors": 4, "frequency_cm-1": 43, "speed_km_per_s": 6.6, "lifetime_ps": 8.9, "percent_of_heat": 1.8}, {"branch": 1, "at": "q = (1/15, 1/15, 2/7)", "equivalent_wavevectors": 8, "frequency_cm-1": 55, "speed_km_per_s": 4.0, "lifetime_ps": 17, "percent_of_heat": 1.6}], "heat_capacity_weighted_anharmonic_linewidth_percent_of_frequency": 4.2, "cubic_forces_at_classical_thermal_displacements_percent_of_harmonic": 25, "four_phonon_percent_of_heat_carrying_phonons_scattering": 15, "tunnelling_percent_of_conductivity": 8}, "structure": {"cell": {"a": 3.526, "c": 8.598}, "sites": [["Ca", "1a", 0, 0, 0], ["Ca", "2h", 0.5, 0.5, 0.266], ["Zn", "1b", 0, 0, 0.5], ["O", "1c", 0.5, 0.5, 0], ["N", "2g", 0, 0, 0.2879]], "relaxed_in": "r²SCAN", "starting_structure": "a calculated one from the Alexandria database"}, "ground_state": {"method": "r²SCAN", "program": "dft", "energy_above_hull_meV_per_atom": 11, "magnetic_order": "none"}, "notes_on_the_results": {"notes": ["The conductivity would be 21% higher without four-phonon scattering, and 1% lower in the relaxation-time approximation.", "Our own correction for the longest sound waves, which phono3py's mesh samples poorly, gives 10% of the conductivity.", "The grains' walls are taken to scatter every phonon. The conductivity in grains includes 0.36 W/(m K) of tunnelling, which was calculated again with the walls' scattering added to the modes' widths. The values by axis within one grain include tunnelling.", "Tunnelling isn't calculated again for the mean values without four-phonon scattering and with one isotope of each element, but is held at 0.36 W/(m K).", "By the fitted force constants, the lowest optical mode at Γ is 131 cm⁻¹, moving the atoms mostly perpendicular to c, with 73% of its kinetic energy on Ca (73% on Ca2) and 27% on N; and the lowest mode of the waves that double the cell, at Z, is 57 cm⁻¹, moving the atoms mostly perpendicular to c, with 73% of its kinetic energy on Ca (43% on Ca2 and 30% on Ca1), 16% on N and 11% on O. A mode can be low because its atoms are heavy, so these shares needn't show which atom is held most loosely.", "At 600 K its phonons are strongly damped. Heat then also shifts their frequencies, which is left out, and can change the value by a third or more.", "A separate calculation of its harmonic spectrum, by frozen waves, found no imaginary mode at its own wavevectors.", "The remaining notes are on the crystal's structure and ground state.", "At its size, the gap in r²SCAN is typically 20 to 40% too narrow, by our tests, and can be under half the real one."]}, "run_times": {"this_property": ["Drawing of randomly displaced supercells: 1 s on 4 vCPUs (AMD EPYC).", "r²SCAN single point, 88 runs: from 8 s (21 atoms, 16 k-points) to 20 s (28 atoms, 15 k-points) on 4 vCPUs (AMD EPYC), summing to 22 min.", "r²SCAN single point, 14 runs: from 5 s (21 atoms, 45 k-points) to 20 s (35 atoms, 42 k-points) on 16 vCPUs (AMD EPYC), summing to 2.4 min.", "r²SCAN DFPT permittivity and Born charges with their ground state (7 atoms, 128 k-points, further k-points of its own for the field's response): 23 s on 4 vCPUs (AMD EPYC).", "phono3py and FourPhonon, phonon Boltzmann transport with three-phonon scattering and randomly sampled four-phonon processes, after a fit of force constants to given forces (7 atoms, 1,575 three-phonon q-points): 2.8 min on 16 vCPUs (Intel Xeon).", "Together these used 2.9 vCPU-hours."]}}